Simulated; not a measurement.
{"formula": "HfRhBi", "space_group": "F-43m", "property": "lattice thermal conductivity", "of": {"temperature_K": 300}, "method": {"name": "the phonons' Boltzmann equation with three-phonon, four-phonon and isotope scattering, and wave-like tunnelling between branches, on forces from r²SCAN", "program": "The DFT code, phono3py 4.13 and FourPhonon 1.3, with our own scripts for the force constants", "known_error": "In our test of r²SCAN near 300 K on 44 crystals that are bonded in three dimensions, it lay typically 13% above single crystals' measured values and 50% above polycrystals', and one in ten was off by a factor of 2."}, "notes": ["The conductivity is a mean over directions, for the perfect lattice as it is at 0 K, whether or not that survives to this temperature.", "The force constants were fitted to the forces in 78 randomly displaced supercells, with Born charges found by perturbation theory with r²SCAN.", "The strongest bonds set the cubic forces' share, which says little of a loosely held atom.", "The carriers' medians are weighted by the heat that each mode carries, and that of the free path needn't be the product of the other two. These medians follow whichever modes still carry the heat, so more scattering can raise them.", "Branches are counted from the lowest at each wavevector.", "The phonons' mesh has 4,913 wavevectors, and a listed mode's share of the heat is that of all its equivalent wavevectors together. The modes nearest Γ also stand for the longer waves that the mesh misses, so their shares, and those of the lowest frequencies, depend on the mesh.", "The grains' walls are taken to scatter every phonon.", "The crystal is taken as perfectly ordered, and any mixing of its elements on one kind of site, as in a solid solution, would usually lower the conductivity, and greatly if their masses differ widely.", "Wavevectors q are in the reciprocal axes of the conventional cell.", "The vibrations are calculated without spin–orbit coupling, which can shift them with such heavy atoms.", "The remaining notes are on the crystal's structure and ground state.", "The ground state's two gaps alone don't show whether spin–orbit coupling has inverted the bands.", "Without spin–orbit coupling, the gap in r²SCAN of a compound of Pb, Bi or Po can be far wider than the real one, as it is in PbTe and Bi₂Te₃."], "structure": {"cell": {"a": 6.379}, "sites": [["Hf", "4a", 0, 0, 0], ["Rh", "4c", 0.25, 0.25, 0.25], ["Bi", "4b", 0.5, 0.5, 0.5]], "relaxed_in": "r²SCAN", "starting_structure": "a calculated one, made by putting other elements into a structure from the Materials Project or the Crystallography Open Database and relaxing it with the learned potential PET-OMat"}, "values": {"conductivity_W_per_m_K": 12, "isotopically_pure_conductivity_W_per_m_K": 12, "conductivity_in_100_nm_grains_W_per_m_K": 7.0, "frequency_below_which_heat_is_carried_in_100_nm_grains_cm-1": {"50%": 74, "90%": 130}, "percent_of_heat_by_the_lowest_three_branches_in_100_nm_grains": 78, "lattice_thermal_diffusivity_mm2_per_s": 6.5, "isochoric_heat_capacity_MJ_per_m3_K": 1.85, "heat_carriers": {"median_free_path_nm": 52, "median_speed_km_per_s": 2.1, "median_lifetime_ps": 19, "percent_of_heat_capacity_that_carries_half_the_heat": 2.5}, "frequency_below_which_heat_is_carried_cm-1": {"50%": 57, "90%": 123}, "percent_of_heat_by_frequency_cm-1": {"0 to 20": 7, "20 to 40": 28, "40 to 60": 17, "60 to 80": 19, "80 to 100": 11, "100 to 120": 7, "120 to 140": 8, "over 140": 4}, "percent_of_heat_by_branch": {"1": 23, "2": 28, "3": 34, "4": 7, "5": 3, "6": 4, "7 to 9": 1}, "modes_that_carry_the_most_heat": [{"branch": 3, "at": "q = (1/17, 1/17, 1/17)", "equivalent_wavevectors": 8, "frequency_cm-1": 22, "speed_km_per_s": 4.1, "lifetime_ps": 180, "percent_of_heat": 4.9}, {"branch": 3, "at": "q = (2/17, 0, 0)", "equivalent_wavevectors": 6, "frequency_cm-1": 25, "speed_km_per_s": 4.1, "lifetime_ps": 190, "percent_of_heat": 3.6}, {"branch": 3, "at": "q = (2/17, 2/17, 0)", "equivalent_wavevectors": 12, "frequency_cm-1": 36, "speed_km_per_s": 4.0, "lifetime_ps": 84, "percent_of_heat": 2.5}, {"branch": 3, "at": "q = (3/17, 1/17, 1/17)", "equivalent_wavevectors": 24, "frequency_cm-1": 42, "speed_km_per_s": 4.0, "lifetime_ps": 39, "percent_of_heat": 2.1}, {"branch": 1, "at": "q = (1/17, 1/17, 1/17)", "equivalent_wavevectors": 8, "frequency_cm-1": 11, "speed_km_per_s": 2.1, "lifetime_ps": 230, "percent_of_heat": 1.6}, {"branch": 2, "at": "q = (1/17, 1/17, 1/17)", "equivalent_wavevectors": 8, "frequency_cm-1": 11, "speed_km_per_s": 2.1, "lifetime_ps": 230, "percent_of_heat": 1.6}, {"branch": 2, "at": "q = (3/17, 1/17, 1/17)", "equivalent_wavevectors": 24, "frequency_cm-1": 22, "speed_km_per_s": 2.1, "lifetime_ps": 99, "percent_of_heat": 1.5}, {"branch": 3, "at": "q = (5/17, 3/17, 1/17)", "equivalent_wavevectors": 48, "frequency_cm-1": 72, "speed_km_per_s": 3.6, "lifetime_ps": 18, "percent_of_heat": 1.4}], "heat_capacity_weighted_anharmonic_linewidth_percent_of_frequency": 0.7, "cubic_forces_at_classical_thermal_displacements_percent_of_harmonic": 14, "four_phonon_percent_of_heat_carrying_phonons_scattering": 4, "tunnelling_percent_of_conductivity": 0}, "ground_state": {"method": "r²SCAN", "program": "dft", "energy_above_hull_meV_per_atom": 0, "magnetic_order": "none"}, "notes_on_the_results": {"notes": ["The conductivity would be 4% higher without four-phonon scattering, and 2% lower in the relaxation-time approximation.", "Our own correction for the longest sound waves, which phono3py's mesh samples poorly, gives 7% of the conductivity.", "By the fitted force constants, the lowest optical mode at Γ is 136 cm⁻¹, with 56% of its kinetic energy on Hf and 44% on Bi; and the lowest mode of the waves that double the cell, at X, is 78 cm⁻¹, moving the atoms mostly across the wavevector, with 63% of its kinetic energy on Bi, 23% on Hf and 14% on Rh. A mode can be low because its atoms are heavy, so these shares needn't show which atom is held most loosely.", "A separate calculation of its harmonic spectrum, by frozen waves, found no imaginary mode at its own wavevectors."]}, "run_times": {"this_property": ["Drawing of randomly displaced supercells: 1 s on 4 vCPUs (AMD EPYC).", "r²SCAN single point, 74 runs: from 26 s (18 atoms, 18 k-points) to 49 s (27 atoms, 18 k-points) on 4 vCPUs (AMD EPYC), summing to 45 min.", "r²SCAN single point, 8 runs (30 atoms): from 13 s (16 k-points) to 32 s (30 k-points) on 16 vCPUs (AMD EPYC), summing to 2.7 min.", "r²SCAN DFPT permittivity and Born charges with their ground state (3 atoms, 8×8×8 k-mesh, 12×12×12 k-mesh for the density and further k-points of its own for the field's response): 39 s on 4 vCPUs (AMD EPYC).", "phono3py and FourPhonon, phonon Boltzmann transport with three-phonon scattering and randomly sampled four-phonon processes, after a fit of force constants to given forces (3 atoms, 4,913 three-phonon q-points): 75 s on 16 vCPUs (Intel Xeon).", "Together these used 4.1 vCPU-hours."]}}